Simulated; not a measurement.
{"formula": "Ca2ZnSi2O7", "space_group": "P-42_1m", "property": "surface energy and band edges", "of": {"face": "(1 0 0)", "termination": "O, with Ca at 1.15 Å beneath it as cut"}, "method": {"name": "r²SCAN on a slab, with HSE06 for the band edges that are marked so", "program": "dft", "known_error": "In our tests on ten faces, ionisation energies were on average 0.4 eV off in HSE06 and 0.8 in r²SCAN, and up to 1.1 and 1.7 too low (MgO), and seven faces' affinities 0.3 and 0.4 eV off on average, and up to 0.9 and 1.2; the surface energy is untested."}, "notes": ["The band edges are the crystal's own, and leave out the face's states in the gap.", "The cut isn't flat, but goes round some atoms.", "The cut breaks 15.4 Ca–O (2.39 to 2.44 Å) and 5.1 Zn–O (1.93 Å) bonds per nm², for the two new faces together.", "The slab is bare and stoichiometric. A learned potential (PET-OMat) chose its cut and starting positions, from which r²SCAN relaxed it, with its middle held. A reconstruction may have been missed.", "The remaining notes are on the crystal's structure and ground state.", "The gap in r²SCAN is typically 20 to 30% too narrow, by our tests."], "caution": "Some of these results are doubtful; see the notes after them.", "structure": {"cell": {"a": 7.81, "c": 4.992}, "sites": [["Ca", "4e", 0.1681, 0.6681, 0.4967], ["Zn", "2a", 0, 0, 0], ["Si", "4e", 0.359, 0.859, 0.066], ["O", "2c", 0, 0.5, 0.8167], ["O", "4e", 0.3584, 0.8584, 0.746], ["O", "8f", 0.0823, 0.1852, 0.7796]], "relaxed_in": "r²SCAN", "starting_structure": "a measured one from the Crystallography Open Database", "slab": {"atoms": 72, "thickness_A": 23.4, "surface_cell": {"a": 4.99, "b": 7.81, "gamma": 90.0}}}, "values": {"surface_energy_J_per_m2": 1.24, "ionisation_energy_eV": 7.43, "electron_affinity_eV": 2.7, "ionisation_energy_hse06_eV": 8.34, "electron_affinity_hse06_eV": 2.42, "gap_at_face_eV": 3.86, "filled_surface_states_above_valence_top_eV": 0.76, "empty_surface_states_below_conduction_bottom_eV": 0.11, "tensile_surface_stress_averaged_over_directions_N_per_m": 1.1, "outer_atoms_move_out_from_slab_middle_A": {"O": -0.26}}, "ground_state": {"method": "r²SCAN", "program": "dft", "energy_above_hull_meV_per_atom": 8, "magnetic_order": "none"}, "notes_on_the_results": {"notes": ["Relaxing moves O atoms by up to 1.2 Å, so the values are of a face that has rearranged, and may no longer end as it was cut."]}, "run_times": {"this_property": ["The learned potential PET-OMat, first guess at the structure, which DFT may not use (24 atoms): 8 s on 4 vCPUs (AMD EPYC).", "The learned potential PET-OMat, screening and relaxations of candidate slabs, 3 runs (at most 128 atoms): from 5.4 min (1 face) to 16 min (12 faces) on 16 vCPUs (AMD EPYC), summing to 27 min.", "r²SCAN relaxation in a fixed cell (72 atoms, 6 k-points, cell with vacuum, 6 steps): 1.9 min on 4 vCPUs (Intel Xeon 6975P-C).", "r²SCAN relaxation in a fixed cell, 7 runs (cell with vacuum): from 51 s (48 atoms, 8 k-points, 7 steps) to 2.3 min (120 atoms, 6 k-points, 8 steps) on 16 vCPUs (AMD EPYC), summing to 9.6 min.", "r²SCAN single point, 7 runs: from 14 s (24 atoms, 54 k-points) to 60 s (48 atoms, 30 k-points) on 4 vCPUs, summing to 4.8 min.", "r²SCAN single point, 10 runs (cell with vacuum): from 25 s (48 atoms, 15 k-points) to 89 s (144 atoms, 6 k-points) on 16 vCPUs (AMD EPYC), summing to 7.9 min.", "r²SCAN single point with band energies, 4 runs (cell with vacuum): from 80 s (72 atoms, 10 k-points, bands at 18 k-points) to 4.3 min (144 atoms, 6 k-points, bands at 12 k-points) on 16 vCPUs (AMD EPYC), summing to 11 min.", "r²SCAN single point with band energies, 2 runs (24 atoms, bands at 1 k-point): 10 s (16 k-points) and 17 s (45 k-points) on 4 vCPUs (AMD EPYC).", "HSE06 single point (24 atoms, 16 k-points): 24 s on 16 vCPUs (Intel Xeon).", "HSE06 single point, 3 runs (cell with vacuum): from 12 min (48 atoms, 6 k-points) to 2.0 h (72 atoms, 4 k-points) on 16 vCPUs (AMD EPYC), summing to 2.4 h.", "HSE06 single point (96 atoms, 4 k-points, cell with vacuum): 29 min on 32 vCPUs (AMD EPYC).", "Together these used 69 vCPU-hours.", "These runs were for 4 cuts of its faces together."]}}